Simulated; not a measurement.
{"film": "amorphous In–Ga oxide (In:Ga = 1:2)", "defect": "an oxygen vacancy", "method": "Plane-wave PAW DFT in VASP 6.6.1, with the potentials In_d, Ga_d_GW, Zn, O and H, at 450 eV, in a periodic amorphous cell of about 72 metal atoms, made self-consistent at the one k-point (¼, ¼, ¼). Each run begins with a rough one in PBEsol, which in a charged cell gives a BRMIX warning, as it starts from neutral atoms. Every run is a single point at a structure that r²SCAN relaxed in our DFT code, in a cell that a learned potential had quenched. A defect's structure is a minimum from a search about one site. It needn't be the lowest there, nor its charge the stable one. The cell has one defect for about 100 O, and a uniform background cancels any charge. Its O are matched to the perfect film's by the least movement, which also names any vacant site, and a distance from the defect is from the nearest of that site and its H. The O K edge is the absorption of X-rays by one O's 1s electron, in the dipole approximation, as the mean of three polarisations. The cell is made self-consistent, without spin, with a whole 1s electron or half of one taken from that O and from the cell, in the meta-GGA r²SCAN or LAK. With that density held, the empty levels are found at four special k-points. A line's energy is its level, plus the cost in total energy of the whole hole in the same functional, plus one constant for each method, which puts crystalline ZnO's highest peak at 537.6 eV, the median of seven published spectra, which span 1.1 eV. Lines are Gaussians, 1 eV wide at half height, and there are no vibrations or excitations of a second electron. Everything is for 528 to 548 eV. The edge is where the cross-section first reaches 0.25 Mb, the mean energy is weighted by it, and a peak is a maximum that stands out by 3% of the highest. An initial-state shift is the depth of r²SCAN's 1s level with no hole, less the mean in the perfect cell. For that, the levels of the half of the atoms that lie furthest from the defect are aligned with the perfect cell's. The O is the hydroxyl's, or at a vacancy the one within 4 Å whose level the vacancy changes most, up or down. It's compared with the O at the same site of the perfect film. A film's spectrum would be the mean over all its O. In, Ga and Zn count as bonded to O within 2.65, 2.35 and 2.5 Å, and to H within 2.45, 2.2 and 2.25, and H to O within 1.3.", "film's_making": "The film is modelled by 8 cubic, periodic and stoichiometric cells of 180 atoms, with no surface and no hydrogen of their own. A learned potential cooled each from a melt, at 10 K/ps from 1,900 to 700 K, at no pressure. r²SCAN relaxed the cells to zero pressure, though a cube keeps a shear stress of about 1 GPa, and aged them: it put a vacancy (neutral, and +2) or a proton at each O, or a hydride beside each metal atom, relaxed, undid that and relaxed again, and kept any form that was over 0.04 eV lower with no O–O or metal–metal bond. A wider search can still find lower ones. A sputtered or ALD film isn't made so, and its structure may differ.", "known_errors": "At three sites in r²SCAN with a whole hole, a 3×3×3 mesh in place of the four k-points changed the cross-section by 1% on average, and moved the edge and peaks by at most 0.1 eV, though a faint peak can come or go. No larger cell was tried, and no second code has repeated a spectrum.", "lab_check": "Six measured peaks of crystalline β-Ga₂O₃, In₂O₃ and Mg(OH)₂ were compared with our nearest ones. On the scale that we had fixed beforehand, from the highest peaks of ZnO and MgO, r²SCAN's with a whole hole were 1.0 eV off on average, or 30% of the peaks' spacing, which misses our bar of 15%. That matched different peaks of MgO, so after seeing the spectra we set the scale here on ZnO alone. On it the miss is 0.5 eV (15%) with a whole hole in either functional, which is no fresh test. Half a hole does as well on the oxides, but gives no separate first peak in the hydroxide. The heights weren't checked, and we found no measured spectrum of a film like these or of a defect.", "series": "O K edges: oxygen vacancies in amorphous In–Ga oxide (In:Ga = 1:2)", "cell": {"name": "cell 7, site 105", "atoms_with_no_defect": "In24 Ga48 O108", "side_Å": 13.11, "film's_density_g/cm³": 5.82}, "charge": "0", "metals_about_the_vacant_site_in_the_perfect_film": "Ga3", "atoms_within_4_Å_of_the_defect_or_described_below,_by_their_numbers_in_this_cell,_xyz_in_Å": "the vacant site: 0.00 0.00 0.00; Ga 68: 1.12 0.66 -0.72; Ga 57: -0.42 -1.41 -0.23; O 86: -2.03 -1.00 0.66; Ga 67: -2.15 0.86 0.77; O 151: -1.43 2.18 -0.32; O 78: -1.24 1.06 2.36; O 87: 2.88 -0.18 -0.08; O 135: 1.42 0.01 -2.53; O 165: 0.56 -2.76 0.74; O 147: 1.40 2.46 -0.97; Ga 56: 2.26 -1.81 0.88; Ga 42: 0.00 -0.14 3.02; O 160: -0.42 -2.33 -1.96; O 142: 1.68 -0.84 2.48; O 144: 1.07 2.40 1.68; Ga 49: 0.01 3.19 0.35; O 84: -1.40 0.17 -3.06; Ga 29: -0.04 -0.95 -3.24; O 124: 2.62 -2.58 -0.97; O 129: -0.81 -1.74 3.33", "O": "atom 144", "is": "the most changed O within 4 Å", "neighbours_(and_how_many_O_each_metal_has)": "Ga at 1.88 Å (5 O), In at 2.06 Å (6 O), In at 2.17 Å (6 O)", "from_the_defect_Å": 3.12, "in_the_perfect_film": "Ga at 1.84 Å (4 O), Ga at 2.08 Å (5 O), In at 2.11 Å (6 O)", "moved_from_there_Å": 0.66, "initial-state_shift_in_r²SCAN_eV": -0.59, "of_which_the_change_from_the_perfect_film_eV": -0.67, "absorption_in_the_perfect_film": {"cross-section_in_Mb_at_every_0.5_eV_from_528_eV": {"r²SCAN, whole hole": "0.00 0.00 0.00 0.00 0.00 0.01 0.05 0.12 0.23 0.45 0.67 0.88 1.06 1.13 1.22 1.09 0.73 0.55 0.58 0.64 0.68 0.66 0.65 0.67 0.57 0.49 0.52 0.53 0.45 0.39 0.38 0.34 0.31 0.32 0.31 0.33 0.35 0.34 0.32 0.34 0.36", "r²SCAN, half a hole": "0.00 0.00 0.00 0.00 0.00 0.02 0.07 0.14 0.27 0.43 0.61 0.76 0.83 0.98 1.26 1.32 1.02 0.82 0.75 0.78 0.83 0.83 0.89 0.86 0.73 0.69 0.72 0.64 0.56 0.50 0.44 0.41 0.42 0.39 0.37 0.39 0.39 0.36 0.38 0.41 0.39", "LAK, whole hole": "0.00 0.00 0.00 0.00 0.00 0.01 0.05 0.13 0.24 0.45 0.65 0.86 1.04 1.11 1.20 1.07 0.70 0.52 0.55 0.62 0.67 0.64 0.63 0.63 0.53 0.47 0.51 0.53 0.45 0.39 0.37 0.33 0.30 0.30 0.30 0.33 0.35 0.34 0.32 0.33 0.34"}, "peaks_in_eV_(and_Mb)": {"r²SCAN, whole hole": "535.0 (1.22), 538.1 (0.69), 541.3 (0.54)", "r²SCAN, half a hole": "535.3 (1.35), 539.1 (0.89), 540.9 (0.72)", "LAK, whole hole": "535.1 (1.20), 538.0 (0.67), 541.3 (0.53)"}, "edge_eV": {"r²SCAN, whole hole": 532.05, "r²SCAN, half a hole": 531.94, "LAK, whole hole": 532.03}, "mean_energy_eV": {"r²SCAN, whole hole": 538.39, "r²SCAN, half a hole": 538.7, "LAK, whole hole": 538.39}}, "absorption_with_the_defect": {"cross-section_in_Mb_at_every_0.5_eV_from_528_eV": {"r²SCAN, whole hole": "0.00 0.00 0.00 0.00 0.02 0.07 0.16 0.29 0.54 0.79 0.75 0.68 0.80 0.89 0.71 0.51 0.49 0.64 0.77 0.71 0.60 0.58 0.60 0.57 0.55 0.58 0.58 0.52 0.48 0.45 0.37 0.31 0.32 0.36 0.41 0.48 0.53 0.52 0.50 0.46 0.41", "r²SCAN, half a hole": "0.00 0.00 0.00 0.01 0.04 0.10 0.17 0.32 0.62 0.85 0.80 0.57 0.64 0.94 0.90 0.65 0.63 0.80 0.90 0.81 0.74 0.73 0.69 0.66 0.68 0.71 0.68 0.66 0.65 0.53 0.40 0.38 0.40 0.42 0.48 0.54 0.57 0.59 0.57 0.52 0.47", "LAK, whole hole": "0.00 0.00 0.00 0.00 0.02 0.08 0.17 0.29 0.55 0.76 0.70 0.65 0.78 0.86 0.70 0.50 0.48 0.64 0.76 0.69 0.58 0.57 0.56 0.53 0.53 0.56 0.56 0.50 0.47 0.44 0.35 0.30 0.32 0.35 0.41 0.49 0.52 0.52 0.50 0.45 0.39"}, "peaks_in_eV_(and_Mb)": {"r²SCAN, whole hole": "532.6 (0.81), 534.4 (0.89), 537.1 (0.77), 540.7 (0.59), 546.1 (0.53)", "r²SCAN, half a hole": "532.6 (0.87), 534.7 (0.98), 537.0 (0.90), 540.5 (0.71), 546.6 (0.59)", "LAK, whole hole": "532.6 (0.77), 534.4 (0.86), 537.0 (0.76), 540.7 (0.57), 546.1 (0.52)"}, "edge_eV": {"r²SCAN, whole hole": 531.38, "r²SCAN, half a hole": 531.33, "LAK, whole hole": 531.36}, "mean_energy_eV": {"r²SCAN, whole hole": 538.8, "r²SCAN, half a hole": 538.92, "LAK, whole hole": 538.81}}, "change_from_the_perfect_film_eV": {"edge": {"r²SCAN, whole hole": -0.67, "r²SCAN, half a hole": -0.61, "LAK, whole hole": -0.67}, "mean energy": {"r²SCAN, whole hole": 0.41, "r²SCAN, half a hole": 0.22, "LAK, whole hole": 0.42}}, "run_times": ["r²SCAN ground state, with core levels and field gradients, in VASP, 2 runs (179 to 180 atoms): 566 to 669 s each on 16 vCPUs (AMD EPYC, Intel Xeon).", "r²SCAN single point with a core hole, and its absorption at that density, in VASP, 2 runs (179 to 180 atoms): 2,483 to 2,981 s each on 16 vCPUs (AMD EPYC, Intel Xeon).", "r²SCAN single point with half a core hole, and its absorption at that density, in VASP, 2 runs (179 to 180 atoms): 2,574 to 3,299 s each on 16 vCPUs (Intel Xeon).", "LAK single point with a core hole, and its absorption at that density, in VASP, 2 runs (179 to 180 atoms): 2,815 to 3,049 s each on 16 vCPUs (AMD EPYC).", "LAK ground state, with core levels and field gradients, in VASP, 2 runs (179 to 180 atoms): 871 to 935 s each on 16 vCPUs (Intel Xeon)."]}